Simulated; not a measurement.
{"formula": "BaGaAlO4", "space_group": "C2", "property": "lattice thermal conductivity", "of": {"temperature_K": 600}, "method": {"name": "the phonons' Boltzmann equation with three-phonon, four-phonon and isotope scattering, and wave-like tunnelling between branches, on forces from r²SCAN", "program": "The DFT code, phono3py 4.13 and FourPhonon 1.3, with our own scripts for the force constants", "known_error": "In our tests near 300 K, some in PBEsol, crystals that were too anharmonic for this method or had imaginary modes came out at 0.3 to 4 times the measured value."}, "notes": ["Ga and Al are ordered here on sites with like surroundings, over which a real sample may mix them at random. The conductivity is the ordered model's. Scattering by disorder is left out, so the disordered alloy's may be several times lower, above all where it mixes unlike masses.", "An element's sites are numbered in the order in which the structure lists them.", "Wavevectors q are in the reciprocal axes of the conventional cell.", "The remaining notes are on the crystal's structure and ground state.", "The gap in r²SCAN is typically 20 to 30% too narrow, by our tests."], "caution": "Some of these results are doubtful; see the notes after them.", "values": {"conductivity_W_per_m_K": null}, "structure": {"cell": {"a": 9.174, "b": 5.258, "c": 8.92, "beta": 91.87}, "sites": [["Ba", "4c", 0.008, 0, 0.2401], ["Ga", "4c", 0.1655, 0.4706, 0.5552], ["Al", "4c", 0.1669, 0.5218, 0.9451], ["O", "2a", 0, 0.6474, 0], ["O", "2b", 0, 0.2889, 0.5], ["O", "4c", 0.1657, 0.5812, 0.7508], ["O", "4c", 0.1794, 0.7488, 0.4356], ["O", "4c", 0.1829, 0.1938, 0.9804]], "relaxed_in": "r²SCAN", "starting_structure": "a calculated one from the Materials Project"}, "ground_state": {"method": "r²SCAN", "program": "dft", "energy_above_hull_meV_per_atom": 14, "magnetic_order": "none"}, "notes_on_the_results": {"notes": ["The conductivity isn't settled, since at 600 K the calculated widths of its phonons are on average 20.2% of their frequencies, counting none as over 100%, and we trust this perturbation theory only up to 8%. Without four-phonon scattering, whose calculated rates are unsure once they are so high, the mean width would be 10.1%. The fitted force constants give no imaginary phonon.", "The solution itself came to 0.99 W/(m K), as a mean over directions. That and the figures below may be far off, and count as no values. In our tests, crystals that were too anharmonic mostly came out at 0.4 to 0.9 times their measured conductivities, but CuI at 4 times. The force constants were fitted to the forces in 142 randomly displaced supercells, with Born charges found by perturbation theory with r²SCAN.", "By direction, the solution came to 0.98 W/(m K) along a, 1.03 along b and 0.97 along c, and its principal values are 0.94, 1.02 and 1.03. The lowest lies 40° from c.", "The heat capacity is 2.46 MJ/(m³ K). In displacements as large as classical thermal motion's, the cubic forces are 23% of the harmonic ones. The strongest bonds set that figure, which says little of a loosely held atom. Over all the modes, most of which carry little heat, the phonons' widths are on average 20.2% of their frequencies, and would be 10.1% without four-phonon scattering. Four-phonon collisions make 37% of the scattering of those that carry the heat.", "Half of the heat is carried by phonons below 131 cm⁻¹, and nine tenths below 592, in a spectrum that reaches 902. Half is carried by free paths of over 0.48 nm, in modes that hold 4.0% of the heat capacity. Half is carried by phonons that are faster than 2.2 km/s, and half by those that live longer than 0.24 ps. These medians follow whichever modes still carry the heat, so more scattering can raise them.", "By frequency, in steps of 100 cm⁻¹ from zero, the shares of the heat are 47, 15, 12, 7, 5, 5 and 7%, with 2% above 700. By branch, counted from the lowest at each wavevector, the first 6 carry 13, 19, 10, 1, 2 and 1%, and the other 36 together 54%.", "These are the 8 modes with the largest shares of the heat on this mesh of 550 wavevectors, each with its number of equivalent wavevectors, its frequency, speed and lifetime, and their joint share: branch 2 at q = (1/5, 1/11, 0), ×4, 30 cm⁻¹, 3.1 km/s, 4.5 ps, 3.4%; branch 2 at q = (1/5, 0, 0), ×2, 22 cm⁻¹, 3.0 km/s, 7.3 ps, 3.0%; branch 3 at q = (0, 1/11, 0), ×2, 30 cm⁻¹, 4.9 km/s, 3.3 ps, 2.7%; branch 3 at q = (1/5, 0, 0), ×2, 37 cm⁻¹, 4.9 km/s, 2.2 ps, 2.5%; branch 1 at q = (1/5, 0, 0), ×2, 20 cm⁻¹, 2.8 km/s, 5.2 ps, 2.0%; branch 3 at q = (1/5, 1/11, 0), ×4, 48 cm⁻¹, 4.7 km/s, 1.1 ps, 1.9%; branch 1 at q = (0, 1/11, 0), ×2, 15 cm⁻¹, 2.4 km/s, 9.3 ps, 1.9%; branch 2 at q = (0, 1/11, 0), ×2, 19 cm⁻¹, 3.2 km/s, 4.5 ps, 1.6%. The modes nearest Γ also stand for the longer waves that the mesh misses, so their shares, and those of the lowest frequencies, depend on the mesh. The four-phonon rates are sampled at random, so the lifetime and share of a mode that is scattered mostly that way can be far off.", "It would be 23% higher without four-phonon scattering, the same with one isotope of each element, and the same by relaxation times, which treat every collision as resisting the flow. Tunnelling between modes gives 71% of it, or 0.70 W/(m K), which is left out of the shares of the heat above. Our own correction for the longest sound waves, which phono3py's mesh samples poorly, gives 3% of the conductivity. In grains of 100 nm, whose walls scatter every phonon, it is 0.98 W/(m K), or 99% as much. That includes 0.70 W/(m K) of tunnelling, which was calculated again with the walls' scattering added to the modes' widths. Of the heat in those grains, tunnelling aside, half is carried below 153 cm⁻¹ and nine tenths below 596, and the lowest three branches carry 40%. With tunnelling, the conductivity within such a grain is 0.96 W/(m K) along a, 1.02 along b and 0.96 along c. Tunnelling isn't calculated again for the mean values without four-phonon scattering and with one isotope of each element, but is held at 0.70 W/(m K).", "By the fitted force constants, the lowest optical mode at Γ is 66 cm⁻¹, with 49% of its kinetic energy on Ba, 36% on O (30% on O4) and 12% on Ga; and the lowest mode of the waves that double the cell, at q = (1/2, 1/2, 0), is 19 cm⁻¹, with 46% of its kinetic energy on Ba and 41% on O (21% on O3). Under 40 cm⁻¹ the fit can be off by tens of cm⁻¹, and can hide a weak instability. A mode can be low because its atoms are heavy, so these shares needn't show which atom is held most loosely.", "At 600 K its phonons are strongly damped. Heat then also shifts their frequencies, which is left out, and can change the value by a third or more. The widths and the four-phonon share may be too high, and the conductivity too low, since the crystal has stiff bonds, with phonons up to 902 cm⁻¹, and where such bonds swing, as in a molecular ion, this method can overstate four-phonon scattering.", "In its harmonic spectrum, by frozen waves, a mode at Γ or on the zone's boundary is too soft, beside the calculation's noise, to be sure of its frequency or that it's real.", "The remaining notes are on the crystal's structure and ground state.", "The crystal's relaxation moved far from the starting structure."]}, "run_times": {"this_property": ["Drawing of randomly displaced supercells: 2 s on 4 vCPUs (AMD EPYC).", "r²SCAN single point, 144 runs: from 9 s (42 atoms, 6 k-points) to 2.0 min (70 atoms, 4 k-points) on 4 vCPUs, summing to 63 min.", "r²SCAN single point, 2 runs (70 atoms, 6 k-points): 7 to 9 s each on 16 vCPUs (Intel Xeon 6975P-C).", "r²SCAN DFPT permittivity and Born charges with their ground state (14 atoms, 50 k-points, further k-points of its own for the field's response): 49 s on 4 vCPUs (Intel Xeon Platinum 8488C).", "phono3py and FourPhonon, phonon Boltzmann transport with three-phonon scattering and randomly sampled four-phonon processes, after a fit of force constants to given forces (14 atoms, 550 three-phonon q-points): 10 min on 16 vCPUs (AMD EPYC).", "Together these used 7.1 vCPU-hours."]}}